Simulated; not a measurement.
{"formula": "Ba2CdP2", "space_group": "Cmc2_1", "property": "orbital make-up of the electronic states", "method": {"name": "r²SCAN+rVV10, with Löwdin's projections of the states", "program": "our DFT code", "known_error": "In our tests on 61 crystals, our DFT code and VASP agreed within 0.05 eV on a centre and 1 point on a share nine times in ten, but another choice of orbitals often changes a share by 10 to 60% of itself, and typically moves a centre by 0.1 eV, or by 0.3 for an early metal's d and 0.7 for a metal's p."}, "notes": ["Our DFT code projects the states on free atoms' orbitals, made orthogonal by Löwdin's method, and our own script averages over energy, so counts and shares are approximate.", "A shell's centre is the mean energy of the middle 80% of its filled states, over all its element's atoms, and its marks are the means around their 10% and 90% points. Its count includes its share of the bonds, so a formally empty shell has one too.", "In our tests against measurement (in arXiv:1505.05245 and arXiv:2007.11150), r²SCAN put the d states of Zn and Cd 1.6 to 3.2 eV too high.", "Energies are from the valence-band top, and states are counted down to −17 eV. A shell may have gaps between its marks, so its centre is a mean and needn't be a level. Weight in a distant band can pull a mark far out, and the centre too.", "The shares of the highest filled and the lowest empty state are means over any states that are degenerate with them. Those within 0.3 eV can differ, since a flatter band nearby can outweigh that state.", "The rest of the states lies in shells that aren't named, such as most elements' outer s, or in no orbital, as between the atoms. At the lowest empty state it is so large that the named shells are a poor description. Most metals' empty p shells aren't projected on, so their neighbours' counts and shares take in part of that weight.", "The empty d shell of Ba is projected on for the shares, and not for the counts.", "The d shell of Ba is wide enough to take in part of the neighbours' states, so its weight in the filled states can be too high.", "These states are calculated without spin–orbit coupling, which would split Ba 5p."], "caution": "The crystal's structure or ground state is in some doubt; see the notes after the results.", "structure": {"cell": {"a": 4.477, "b": 17, "c": 7.949}, "sites": [["Ba", "4a", 0, 0.0417, 0], ["Ba", "4a", 0, 0.2035, 0.3343], ["Cd", "4a", 0, 0.4054, 0.1454], ["P", "4a", 0, 0.1711, 0.7225], ["P", "4a", 0, 0.4424, 0.8035]], "relaxed_in": "r²SCAN+rVV10", "starting_structure": "a calculated one, made by putting other elements into a structure from the Materials Project or the Crystallography Open Database and relaxing it with the learned potential PET-OMat"}, "values": {"filled_shells": {"Ba 5p": {"electrons_per_atom": 6.0, "centre_eV": -13.0, "lower_mark_eV": -13.4, "upper_mark_eV": -12.1}, "Cd 4d": {"electrons_per_atom": 10.0, "centre_eV": -8.51, "lower_mark_eV": -9.3, "upper_mark_eV": -7.9}, "P 3p": {"electrons_per_atom": 4.8, "centre_eV": -1.37, "lower_mark_eV": -3.6, "upper_mark_eV": -0.6}}, "shares_within_0.3_eV_of_the_valence_band_top_percent": {"P 3p": 81, "Ba 5d": 13, "Cd 4d": 1, "the rest": 4}, "shares_within_0.3_eV_of_the_conduction_band_bottom_percent": {"Ba 5d": 56, "P 3p": 14, "Cd 4d": 1, "the rest": 30}, "shares_of_the_highest_filled_state_percent": {"P 3p": 86, "Ba 5d": 9, "Cd 4d": 2, "the rest": 3}, "shares_of_the_lowest_empty_state_percent": {"Ba 5d": 27, "P 3p": 10, "the rest": 63}}, "ground_state": {"method": "r²SCAN+rVV10", "program": "our DFT code", "energy_above_hull_meV_per_atom": 0, "magnetic_order": "none"}, "notes_on_the_results": {"notes": ["The highest energy at which Ba 5p holds most of the states is −12.51 eV, and the next band begins 2.60 eV above that.", "The remaining notes are on the crystal's structure and ground state.", "At its size, the gap in r²SCAN+rVV10 is typically 20 to 40% too narrow, by our tests, and can be under half the real one."]}, "run_times": {"this_property": ["Our DFT code, r²SCAN+rVV10 single point with density of states, 2 runs (10 atoms, 144 k-points, 1,183-point k-mesh for the density of states): 39 to 43 s each on 16 vCPUs (AMD EPYC).", "Of these, the runs added for the analysis of the shells (methods run: r²SCAN+rVV10) used 10 vCPU-minutes.", "Of these, the runs added for the analysis of the band edges (methods run: r²SCAN+rVV10) used 11 vCPU-minutes.", "A calculation may also rest on runs that weren't added for it."]}}